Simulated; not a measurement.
{"formula": "Ba2YCu4O8", "space_group": "Cmmm", "property": "the elastic constants, and the bulk, shear and Young's moduli", "method": {"name": "small strains, starting from the crystal as relaxed in rVV10", "program": "VASP 6.6.1", "run_in": "rVV10", "as_run": ["VASP strained the relaxed crystal, in rVV10."], "by_quantity": ["bulk modulus: rVV10, Hill's mean"], "in_general": "The cell is strained slightly along each independent direction, its atoms are relaxed, and the elastic constants are read from the stresses, in the ground state's own method and magnetic order. The moduli are Hill's means for a dense polycrystal at 0 K. They say how a perfect crystal gives at first, and nothing of when it yields or breaks. Our DFT code, VASP or ABINIT gives the forces and stresses, and our own scripts fit the constants to them. Outside our DFT code they also relax the atoms, and they correct VASP's stress for its cutoff."}, "notes": ["VASP strained the relaxed crystal, in rVV10."], "caution": "Some of these results are doubtful; see the notes after them.", "structure": {"cell": {"a": 3.929, "b": 27.439, "c": 3.879}, "sites": [["Ba", "4i", 0, 0.1361, 0], ["Y", "2a", 0, 0, 0], ["Cu", "4j", 0, 0.2872, 0.5], ["Cu", "4j", 0, 0.438, 0.5], ["O", "4i", 0, 0.448, 0], ["O", "4j", 0, 0.0524, 0.5], ["O", "4j", 0, 0.2178, 0.5], ["O", "4j", 0, 0.3549, 0.5]], "relaxed_in": "rVV10", "starting_structure": "a measured one from the Crystallography Open Database"}, "values": {"bulk_modulus_in_GPa": 110, "shear_modulus_in_GPa": 41, "Young's_modulus_in_GPa": 109}, "notes_on_the_results": {"notes": ["Elastic constants in GPa (atoms relaxed under strains of about 2%, x along a and y in the plane of a and b): C₁₁ = 238, C₁₂ = 76.7, C₁₃ = 107, C₂₂ = 148, C₂₃ = 55.0, C₃₃ = 174, C₄₄ = 12.9, C₅₅ = 70.5, C₆₆ = 50.4.", "A polycrystal, by Hill's mean: bulk modulus 110 GPa, shear modulus 40.7 GPa, Young's modulus 109 GPa, Poisson's ratio 0.34. The crystal is so anisotropic that the mean is only a rough guide, since Reuss's and Voigt's bounds put the shear modulus between 33.2 and 48.2 GPa.", "A strain moves atoms by up to 0.13 Å, so a constant may depend on the strain's size."]}, "run_times": {"this_calculation": ["The learned potential PET-OMat, finite-difference Hessian to precondition DFT's relaxation, 7 runs (15 atoms): 9 to 12 s each on 4 vCPUs (AMD EPYC), summing to 73 s.", "VASP, rVV10 relaxation in a fixed cell for the elastic constants, 7 runs (15 atoms, 15×15×15 k-mesh): from 70 min (3 steps) to 3.6 h (4 steps) on 32 vCPUs, summing to 18 h.", "VASP, rVV10 single point for the elastic constants (15 atoms, 15×15×15 k-mesh): 32 min on 32 vCPUs (AMD EPYC).", "Together these used 609 vCPU-hours."]}}